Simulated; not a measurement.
{"fragment": "CH3CH2O", "formula": "C2H5O", "covered_by": "(Cp)*, 3 in the cell, or 1.9 a nm²", "abbreviations": {"Cp": "cyclopentadienyl, C5H5"}, "face": "Rh(111)", "about": "Part of a network of reactions for the thermal atomic layer deposition of Rh on itself. The slab was cut from the crystal at rev-vdW-DF2's lattice (a = 3.811 Å), and is 6.6 Å thick, with its lowest 50% of atoms held. In rev-vdW-DF2's tests of this slab with Cl, CO and an adatom, a finer k-mesh than the energies' moved an energy of adsorption by up to 0.01 eV (0.6%), a wider cell (where the site was the same) by 0.04 eV (2.1%), and more held layers by 0.06 eV (3.0%), where the percentages are of those energies' mean size. The clean slab has no moment in rev-vdW-DF2, but r²SCAN+rVV10 has a magnetic state that is 3 meV an atom lower, which isn't used.", "method": "Plane-wave PAW DFT in our DFT code. rev-vdW-DF2 made the structures and vibrations, from starts that learned potentials proposed, and r²SCAN+rVV10, optB88-vdW and RPBE are single points on those structures. optB88-vdW is close kin to rev-vdW-DF2, so their agreement shows little. RPBE has no dispersion, so it binds large fragments too weakly, to the slab and to each other. A star marks what is adsorbed. Energies are electronic, with no zero-point energy unless they say so. PET-MAD ran with D3 dispersion. The slab is Rh100, with its lowest 50 atoms held, in a cell of 1.57 nm² by 25 Å, with a dipole correction. Its k-mesh is 2×2 shifted for structures and 3×3 for energies, which are extrapolated from a Gaussian smearing of 0.2 eV. Each energy had a search for lower electronic states. rev-vdW-DF2's also tested for a magnet, and the other methods have spin only where it found one. In a bond or a structure the slab's atoms are marked (s) and the layer's (l), and z is from the slab's highest atom under the layer alone. Atoms count as bonded within 1.22 times the sum of their covalent radii plus 0.1 Å, and hollows of different stacking aren't told apart. Wavenumbers are with the slab held still, so by the reduced mass the stretch of a bond to one of its atoms is too low, by up to about half where that atom is much the lighter. The layer is held still too, so the stretch of a heavy atom's bond to one of its light atoms can be several times too low. The layer's copies are spectators, and whatever the equation names is added to them. Every structure has that same count, which stay whole on the slab but are arranged anew, and its energy is taken against the layer alone, as its own search arranged it, which needn't be the lowest way. What is added can squeeze the spectators into the rest of a small cell, which can cost more than on a wide face at this coverage. Only a metal atom that is added, bare or in a complex, may bond to spectators, and not if one of its ligands is their like. Any other bond to one counts as another species, and so as another step. Whether such a layer would form, or last at a process's temperature, isn't tested here.", "the_layer_alone_in_rev-vdW-DF2": {"copies_by_their_bonds": {"C to 1 Rh (×5)": 3}}, "known_errors": ["Against 9 binding energies of H, O and small molecules on Ru, Rh and Ir, derived from measurements, the mean absolute error was 0.33 eV (29% of the mean size) in rev-vdW-DF2, 0.49 (43%) in r²SCAN+rVV10, 0.33 (29%) in optB88-vdW and 0.29 (25%) in RPBE. In rev-vdW-DF2, all of them were too strong. RPBE's error is mostly that of NH₃ and two alkanes, which it binds too weakly or not at all. In rev-vdW-DF2, 7 differences between them of over 0.2 eV (0.61 on average) were 25% off, and 100% had the right sign. So rev-vdW-DF2 missed our pass mark (0.2 eV and 25%, with differences under 50% off and 85% right in sign). Trends between faces are barely tested. No measured case had a halogen, a precursor or a large ligand, or was on Mo or a compound.", "That check is of clean faces. Among spectators only two values were checked, water's binding among O on Ru and CO's barrier to burning among O on Rh (with 0.44 of a layer, against the measured 0.5), and the mean absolute error was 0.18 eV (20% of the mean size) in rev-vdW-DF2, 0.33 (37%) in r²SCAN+rVV10, 0.18 (21%) in optB88-vdW and 0.27 (30%) in RPBE. These are too few for a pass.", "A lower arrangement may exist. A fragment that is no step's reactant has seldom had such a start.", "Of 161 random states and tops on covered faces, a search twice as long from another seed found one lower by over 0.1 eV for 29 (18%), by 1.12 eV at most, and only a higher one for 25. It found one for 1 of the 2 that had none.", "In 14 random cases with no spin in the narrower cells, VASP's r²SCAN+rVV10 gave the saddles' heights over their two ends within 0.008 eV of this program's on average (1.0% of their mean size), and 0.04 eV at worst."], "search": "The learned potential PET-MAD relaxed 73 starts, and then 32 changes to the lowest. Some were set aside, as it bonded to a spectator (3 starts); it broke up (1 start). Another learned potential relaxed the lowest again. DFT relaxed 4 of the proposed structures.", "reaction": "2 CH4(g) + H2O(g) → CH3CH2O* + 2.5 H2(g)", "its_energy_eV": {"covered": {"rev-vdW-DF2": 1.36, "r²SCAN+rVV10": 1.38, "optB88-vdW": 1.24, "RPBE": 2.6, "range": "1.36 eV, 83% of their mean size (0.14 eV without RPBE)", "signs": "agree"}, "clean": {"rev-vdW-DF2": 1.19, "r²SCAN+rVV10": 1.19, "optB88-vdW": 1.1, "RPBE": 2.33}}, "rise_from_the_clean_face_eV": {"rev-vdW-DF2": 0.17, "r²SCAN+rVV10": 0.19, "optB88-vdW": 0.13, "RPBE": 0.26, "range": "0.13 eV, 69% of their mean size (0.06 eV without RPBE)", "signs": "agree"}, "in_rev-vdW-DF2": {"bonded": "O to 3 Rh", "bonded_on_the_clean_face": "O to 3 Rh", "bonds_to_the_slab_Å": {"O8–Rh(s)": [2.15, 2.15, 2.15]}, "own_bonds_Å": {"C1–H2": 1.1, "C1–H3": 1.1, "C1–H4": 1.1, "C1–C5": 1.52, "C5–H6": 1.11, "C5–H7": 1.1, "C5–O8": 1.43}, "bader_charge_e": -0.45, "bader_charges_e": {"C1": 0.02, "H2": -0.0, "H3": 0.01, "H4": -0.0, "C5": 0.49, "H6": 0.0, "H7": 0.01, "O8": -0.99}, "work_function_eV": {"the_layer_alone": 4.02, "with_it": 3.81}, "wavenumbers_cm-1": "51 56 90 181 220 276 314 486 788 864 1002 1068 1117 1240 1316 1347 1417 1426 1442 2892 2925 2931 2994 3004", "to_the_nearest_spectators_Å": ["H2–H(l) 2.53", "H2–H(l) 3.27", "H6–H(l) 3.31"], "structure_Å": "C1 0.00 0.00 3.24; H2 0.08 -1.03 2.85; H3 0.87 0.57 2.88; H4 0.01 -0.03 4.34; C5 -1.28 0.64 2.74; H6 -2.17 0.09 3.09; H7 -1.36 1.69 3.09; O8 -1.32 0.67 1.32; Rh(s) -1.32 -0.91 -0.15; Rh(s) -2.69 1.45 -0.15; Rh(s) 0.05 1.45 -0.14; H(l) -1.25 -3.12 2.38; H(l) 1.58 -3.91 2.45; H(l) -5.41 0.08 2.42"}, "notes": ["Some of the clean face's values are from a cell of another width."], "run_times": ["a search for a fragment's layers with the learned potential PET-MAD (160 atoms): 1,438 s on 16 vCPUs (AMD EPYC).", "anneals by molecular dynamics, and relaxations with a learned potential, and not DFT (130 atoms): 100 s on one shared H100.", "relaxations with a learned potential, and not DFT, 2 runs (130 to 138 atoms): 1 to 3 s each on one shared H100.", "rev-vdW-DF2 relaxation of a slab in our DFT code, 8 runs (130 to 138 atoms): 118 to 612 s each on 16 vCPUs (AMD EPYC, Intel Xeon).", "rev-vdW-DF2 single point on a slab in our DFT code, with a search for lower electronic states, 4 runs (130 to 138 atoms): 117 to 3,714 s each on 16 vCPUs (AMD EPYC, Intel Xeon).", "a search for a fragment's poses with the learned potential PET-MAD (108 atoms): 665 s on 16 vCPUs (Intel Xeon).", "a search for a fragment's poses among spectators with the learned potential PET-MAD (138 atoms): 576 s on 16 vCPUs (Intel Xeon).", "r²SCAN+rVV10 single point on a slab in our DFT code, with a search for lower electronic states, 2 runs (130 to 138 atoms): 287 to 553 s each on 16 vCPUs (AMD EPYC).", "optB88-vdW single point on a slab in our DFT code, with a search for lower electronic states, 2 runs (130 to 138 atoms): 89 to 126 s each on 16 vCPUs (AMD EPYC).", "RPBE single point on a slab in our DFT code, with a search for lower electronic states, 2 runs (130 to 138 atoms): 79 to 94 s each on 16 vCPUs (AMD EPYC).", "rev-vdW-DF2 force constants of an adsorbate by finite differences in our DFT code, 2 runs (138 atoms): 827 to 2,989 s each on 16 vCPUs (AMD EPYC, Intel Xeon)."]}